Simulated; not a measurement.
{"defect": "interstitial H", "place": "0.0 Å into the GaAs from interface 2, the lower (110) face of GaAs under HfO₂", "stack": "HfO₂ on GaAs(110)", "series": ["interstitial H in a stack of HfO₂ on GaAs(110), by its depth at interface 2, the lower (110) face of GaAs under HfO₂"], "model": "The clean cell has 217 atoms and is 11.3 × 12.0 Å in the plane. It repeats 16 Å of GaAs and 11 Å of amorphous HfO₂, with no vacuum. The cell is a periodic stack of 16 Å of GaAs(110), at its own r²SCAN lattice in the plane, and 11 Å of amorphous HfO₂, of about 9.7 g/cm³. The channel's two faces have 10 As–Hf, 10 Ga–O, 2 Ga–H and 2 As–H bonds. The film has just enough oxygen to close every shell. The learned potentials NEP89 and PET-MAD melted the film and cooled it over about 160 ps, with restraints that kept the faces' chosen bonds, the layers and a small dipole, and kept it from crystallising. It was chosen from several such quenches for a clean gap and a weak field in the channel, in r²SCAN. r²SCAN made and undid 12 defects in it, to let it settle, and relaxed its atoms and its period. A real interface has many local structures, and this is only one model. Its faces' As was allowed to bond to the film's metal but not to O, which sets a large dipole. One As atom there is threefold. In HSE06 the film's bands, and probably its defects' levels with them, lie 1.1 eV lower against the channel than on a cation-terminated (001) face, and the barrier for electrons is 1.0 eV in place of 2.1.", "method": "Plane-wave PAW DFT in our DFT code, with waves that fade out about a cutoff of 510 eV and end at 561, the one k-point (¼, ¼, ¼) and 0.01 eV of Gaussian smearing. The meta-GGA r²SCAN and the screened hybrid HSE06 each relaxed all the atoms, at a fixed lattice. The learned potential PET-MAD, which knows no charge, relaxed 98 starts near this site and proposed 26 forms. Rough neutral single points, and then the relaxed states' orbitals, suggested which charges could be stable with the Fermi level between about -1.6 and 2.4 eV on HSE06's scale below. No charge past ±4 was tried, nor past ±2 in a cell that differs from the clean one only by an O atom or an added H. r²SCAN relaxed the likeliest forms, and some that were built by rule, with the charge +1, 0 or −1. In each charge that it held, it also relaxed any new form among the lowest two that another learned potential found from those forms and 32 or more distortions. That search had two rounds, whose starts and forms are counted together, repeats included. The second had more and other distortions, and handed up to twice as many forms to r²SCAN. HSE06 relaxed the lowest of them and further starts, with the charge +1, 0 or −1. Each charge's lowest state was then solved again, in every functional, with a free spin and a search for lower electronic states. A charge counts only if it stays at the defect. Its periodic images are removed by this study's own solution of Komsa and Pasquarello's model, with a Gaussian charge and a fitted dipole between layers of calculated permittivity, lined up at the far atoms. As a check, HSE06 relaxed each state again in a cell of twice the area, without that search. A layer's band edges are calculated apart, in the same functional on a k-mesh, and lined up by the potential at its inner atoms. They are the bulk material's, and lack a thin layer's confinement, though a monolayer's are those of the lone sheet. A crystal's have r²SCAN's shift from spin–orbit coupling, which nothing else has, and a glass's lie in the tails of its bands. No energy has vibrations or temperature.", "known_errors": "Against 10 measured levels of dangling bonds at Si and SiC under SiO₂, HSE06 was 0.58 eV off on average (28% of the gap). That failed our check, as it did no better between like cases than predicting no change. On Si its +1/0 levels were on average 0.31 eV too low (28%), and its 0/−1 levels 0.13 eV too high (12%). On SiC those of a C adatom over a second-layer C, which may not be the measured centre, were 2.01 eV too high (62%). Against 46 measured levels of main-group defects in bulk crystals, placed in the middle of such stacks' channels, HSE06 gave a value for 43, and was 0.13 eV off on average (7% of the gap). That missed our marks, but beat predicting no change between like cases. Against 24 measured levels of transition metals placed likewise, HSE06 was 0.18 eV off on average (13% of the gap). That passed our check. Against 9 measured levels in insulators, which are less surely assigned, HSE06 gave a value for 7, and was 0.54 eV off on average (8% of the insulator's calculated gap), mostly too low. That missed our marks, but beat predicting no change between like cases. Against 36 measured valence offsets at insulators, HSE06 was 0.73 eV off on average (36% of their size), mostly too low. That missed our marks, but beat predicting no change between like cases. HSE06's isotropic hyperfine couplings were a median of 22% from 9 measured ones. That missed our marks, but beat predicting no change between like cases. This stack's HSE06 barrier for holes from GaAs into amorphous HfO₂, as a mean over its interfaces, is 0.92 eV (38%) over the median of 3 laboratories' measurements, which span 0.8 eV. This stack's HSE06 barrier for electrons from the valence edge of GaAs into amorphous HfO₂, as a mean over its interfaces, is 1.04 eV (32%) under one laboratory's measurement. A 4×4 k-mesh moved r²SCAN's formation energies of seven defects by up to 0.03 eV (about 1%) in a stack on Si that is 12 Å wide, and a Si vacancy's by 0.18 eV (about 5%) in one of 11 Å. The search for forms had one round unless the method says two, and it can miss a lower one, above all in a glass. After one round, a harder search put some charge over 0.1 eV lower in r²SCAN in 18 of 70 random defects, by 0.55 eV on average (19% of those formation energies) and up to 1.3. After two, a third round did so in 8 of 50 others, by 0.47 eV on average (23% of those formation energies) and up to 1.0. A state with fewer than two unpaired electrons had our DFT code's light search for lower electronic states, and its standard one lowered none of 180 such states. In 139 defects, VASP's r²SCAN levels on the same structures differed by 0.02 eV on average (0.8% of the first layer's HSE06 gap).", "notes": ["In HSE06's charge +1 and 0 one of the stack's own H atoms has left its bond (Ga2–H104) to form H₂, which makes another defect. Its energy and levels include that reaction.", "At a level outside the gap of GaAs, one of the two charges would in time give its carrier to those bands. It stays at the defect here, since this thin cell's gap is wider or its own atoms hold it."], "conventions": "Edges, levels and orbitals count from each functional's own valence edge of GaAs, where that layer comes nearest to the defect. A formation energy has the Fermi level there, and exchanges atoms with H₂ molecules. Atoms keep their numbers in the clean stack. The near atoms' places count from the defect's centre, with z across the layers. Each is at its periodic image nearest that, so a bond may cross the cell's edge. An IAO charge is an atom's charge in our DFT code's intrinsic atomic orbitals. A distortion includes any shift of whole layers against each other, which so small a cell can exaggerate.", "band_edges_eV": {"HSE06": {"GaAs": {"valence": 0.0, "conduction": 1.25}, "amorphous HfO₂": {"valence": -3.1, "conduction": 2.46}}, "HISS": {"GaAs": {"valence": 0.0, "conduction": 1.62}, "amorphous HfO₂": {"valence": -3.52, "conduction": 2.83}}, "TASK": {"GaAs": {"valence": 0.0, "conduction": 1.56}, "amorphous HfO₂": {"valence": -2.73, "conduction": 2.58}}, "r²SCAN": {"GaAs": {"valence": 0.0, "conduction": 0.85}, "amorphous HfO₂": {"valence": -2.56, "conduction": 1.89}}, "G₀W₀ from HSE06, in the bulk crystal, on HSE06's scale, with no like correction to the defect's levels": {"known_error": "G₀W₀'s edges aren't shown to be better than the hybrids'. It has no vertex terms or vibrations, its gap of Si is 1.41 eV, or 26% over the 1.12 measured at room temperature, and a start from r²SCAN made seven crystals' gaps 6 to 15% narrower.", "GaAs": {"valence": -0.58, "conduction": 0.91}}}, "lowest held charges as the Fermi level rises through the gap of GaAs": {"HSE06": ["+1", "−1"], "HISS": ["+1", "−1"], "TASK": ["+1", "−1"], "r²SCAN": ["+1", "−1"]}, "charge_transition_levels": [{"charges": "+1/0", "eV": {"HSE06": 1.27, "HISS": 1.5, "TASK": 1.26, "r²SCAN": 0.97}, "against GaAs": {"over the conduction edge": ["HSE06", "r²SCAN"], "in the gap": ["HISS", "TASK"]}, "in_HSE06": {"both_charges_can_be_the_lowest": false, "mass_weighted_distortion_angstrom_root_u": 6.1, "from the edges of GaAs, eV": {"over_valence": 1.27, "under_conduction": -0.02}, "from the edges of amorphous HfO₂, eV": {"over_valence": 4.36, "under_conduction": 1.19}, "at the fixed atoms of charge 0": {"vertical_level_eV": 0.56, "relaxation_energy_eV": 0.71}, "eV in a cell of twice the area": 1.26}}, {"charges": "+1/−1", "eV": {"HSE06": 0.9, "HISS": 1.05, "TASK": 0.8, "r²SCAN": 0.65}, "against GaAs": {"in the gap": ["HSE06", "HISS", "TASK", "r²SCAN"]}, "in_HSE06": {"both_charges_can_be_the_lowest": true, "mass_weighted_distortion_angstrom_root_u": 13.2, "that without the shift of the whole GaAs against the rest": 10.7, "note": "The two charges differ in their bonds, so the distortion and any relaxation energy include that rebonding, which may have a barrier.", "from the edges of GaAs, eV": {"over_valence": 0.9, "under_conduction": 0.35}, "from the edges of amorphous HfO₂, eV": {"over_valence": 4.0, "under_conduction": 1.56}, "eV in a cell of twice the area": 0.91}}, {"charges": "0/−1", "eV": {"HSE06": 0.53, "HISS": 0.6, "TASK": 0.34, "r²SCAN": 0.32}, "against GaAs": {"in the gap": ["HSE06", "HISS", "TASK", "r²SCAN"]}, "in_HSE06": {"both_charges_can_be_the_lowest": false, "mass_weighted_distortion_angstrom_root_u": 13.8, "that without the shift of the whole GaAs against the rest": 10.6, "note": "The two charges differ in their bonds, so the distortion and any relaxation energy include that rebonding, which may have a barrier.", "from the edges of GaAs, eV": {"over_valence": 0.53, "under_conduction": 0.72}, "from the edges of amorphous HfO₂, eV": {"over_valence": 3.63, "under_conduction": 1.92}, "at the fixed atoms of charge 0": {"vertical_level_eV": 1.8, "relaxation_energy_eV": 1.27}, "eV in a cell of twice the area": 0.56}}], "U = E(q+1) + E(q−1) − 2E(q), in eV, by q": {"0": {"HSE06": -0.73, "HISS": -0.9, "TASK": -0.92, "r²SCAN": -0.65}}, "charge_states": [{"charge": "+1", "formation_energy_eV": {"HSE06": -0.14, "HISS": -0.29, "r²SCAN": 0.09}, "in_HSE06": {"net_spin_moment_mu_B": 0, "atoms": [{"atom": "H218", "bonds_angstrom": {"H104": 0.751}, "iao_charge": 0.05}, {"atom": "Ga2", "bonds_angstrom": {"As1": 2.419, "As14": 2.428, "As3": 2.438}, "bond_angles_degrees": [113.5, 118.8, 123.5], "iao_charge": 0.26, "iao_charge_in_the_clean_stack": 0.1}, {"atom": "H104", "bonds_angstrom": {"H218": 0.751}, "iao_charge": 0.01, "iao_charge_in_the_clean_stack": -0.14}], "new_bonds_angstrom": {"H104–H218": 0.75}, "broken_bonds_angstrom": {"Ga2–H104": 2.38}, "largest_move_of_a_host_atom_angstrom": {"within 5 Å": 0.58, "beyond": 0.09}, "included_correction_for_periodic_images_eV": 0.06, "near_atoms_angstrom": {"H104": [-0.69, 1.49, -0.35], "H218": [-0.11, 1.83, -0.02], "As9": [2.42, 0.12, 0.53], "O153": [-0.04, 0.37, -2.49], "O105": [-1.23, -2.29, -0.64], "Ga4": [-1.96, -1.89, 1.13], "Hf200": [-1.2, -1.25, -2.42], "Ga19": [1.22, 0.16, 2.73], "Ga2": [-2.18, 2.08, 1.41], "As16": [-0.34, -1.77, 2.93], "O138": [0.92, -1.99, -2.65], "As3": [-3.43, 0.06, 0.87], "As14": [-0.32, 2.13, 2.97], "O167": [-2.9, -0.19, -2.28], "O132": [1.28, 2.96, -1.95], "Hf184": [-0.4, 2.46, -3.04], "Hf113": [1.63, -0.33, -3.57], "As1": [-3.41, 4.12, 0.99]}}, "change of HSE06's formation energy in a cell of twice the area, eV": 0.0, "higher_forms_without_the_electronic_search": {"r²SCAN": [{"eV_higher": 0.28, "net_spin_moment_mu_B": 0, "new_bonds_angstrom": {"O132–H218": 0.97}}, {"eV_higher": 0.47, "net_spin_moment_mu_B": 0, "new_bonds_angstrom": {"As7–H218": 1.54, "Hf170–H218": 2.26}, "broken_bonds_angstrom": {"As7–Hf170": 3.6}}, {"eV_higher": 0.62, "net_spin_moment_mu_B": 0, "new_bonds_angstrom": {"As7–H218": 1.53, "Ga8–H218": 1.93}, "broken_bonds_angstrom": {"As7–Ga8": 3.38}}, {"eV_higher": 0.71, "net_spin_moment_mu_B": 0, "new_bonds_angstrom": {"Ga8–H218": 1.8, "As9–H218": 1.57}, "broken_bonds_angstrom": {"Ga8–As9": 3.33}}]}}, {"charge": "0", "formation_energy_eV": {"HSE06": 1.12, "HISS": 1.2, "r²SCAN": 1.06}, "in_HSE06": {"net_spin_moment_mu_B": 1, "atoms": [{"atom": "H218", "bonds_angstrom": {"H104": 0.757}, "iao_charge": 0.04}, {"atom": "Ga2", "bonds_angstrom": {"As1": 2.508, "As14": 2.519, "As3": 2.548}, "bond_angles_degrees": [105.6, 112.6, 112.7], "iao_charge": -0.03, "iao_charge_in_the_clean_stack": 0.1}, {"atom": "H104", "bonds_angstrom": {"H218": 0.757}, "iao_charge": -0.02, "iao_charge_in_the_clean_stack": -0.14}], "new_bonds_angstrom": {"H104–H218": 0.76}, "broken_bonds_angstrom": {"Ga2–H104": 2.45}, "largest_move_of_a_host_atom_angstrom": {"within 5 Å": 1.77, "beyond": 0.23}, "hirshfeld_spins": {"Ga2": 0.4, "As1": 0.09, "As14": 0.08}, "hyperfine_couplings_MHz": [{"atom": "Ga2", "isotope": "Ga-69", "isotropic": 2388.9, "principal_values": [2305.0, 2309.4, 2552.4]}, {"atom": "As14", "isotope": "As-75", "isotropic": 207.3, "principal_values": [182.0, 188.2, 251.7]}, {"atom": "Ga28", "isotope": "Ga-69", "isotropic": 155.6, "principal_values": [147.7, 149.8, 169.4]}, {"atom": "As1", "isotope": "As-75", "isotropic": 107.3, "principal_values": [80.0, 84.1, 157.8]}], "localised_orbitals": [{"eV": 0.64, "spin": "up", "filling": 1.0, "share_on_the_near_atoms": 0.57, "largest_shares": {"Ga2": 0.34, "As14": 0.09, "As1": 0.09, "As3": 0.06}}, {"eV": 1.81, "spin": "down", "filling": 0.0, "share_on_the_near_atoms": 0.45, "largest_shares": {"Ga2": 0.25, "As1": 0.07, "As14": 0.06, "As3": 0.05}}], "included_correction_for_periodic_images_eV": 0.0, "near_atoms_angstrom": {"H218": [0.0, 0.0, 0.0], "H104": [-0.7, 0.29, 0.04], "As9": [2.47, 0.15, 0.56], "O153": [-0.03, 0.39, -2.53], "O105": [-1.24, -2.3, -0.65], "Ga4": [-2.02, -1.82, 1.1], "Hf200": [-1.19, -1.22, -2.4], "Ga19": [1.18, 0.23, 2.72], "Ga2": [-1.97, 2.2, 0.91], "As16": [-0.37, -1.73, 2.9], "O138": [0.92, -1.98, -2.65], "As3": [-3.47, 0.14, 0.83], "As14": [-0.38, 2.17, 2.88], "O167": [-2.89, -0.17, -2.28], "O132": [1.29, 2.95, -1.95], "Hf184": [-0.39, 2.48, -3.04], "Hf113": [1.64, -0.32, -3.57], "As1": [-3.52, 4.17, 0.96]}}, "change of HSE06's formation energy in a cell of twice the area, eV": 0.0, "higher_forms_without_the_electronic_search": {"r²SCAN": [{"eV_higher": 0.21, "net_spin_moment_mu_B": 1, "new_bonds_angstrom": {"H104–H218": 0.75}, "broken_bonds_angstrom": {"Ga2–H104": 2.7}}, {"eV_higher": 0.57, "net_spin_moment_mu_B": 1, "new_bonds_angstrom": {"Ga8–H218": 1.72, "As9–H218": 1.67}, "broken_bonds_angstrom": {"Ga8–As9": 3.37}}, {"eV_higher": 0.68, "net_spin_moment_mu_B": 1, "new_bonds_angstrom": {"O132–H218": 0.97}}, {"eV_higher": 0.79, "net_spin_moment_mu_B": 1, "new_bonds_angstrom": {"As7–H218": 1.55, "Hf170–H218": 2.26}, "broken_bonds_angstrom": {"As7–Hf170": 3.67}}]}}, {"charge": "−1", "formation_energy_eV": {"HSE06": 1.66, "HISS": 1.8, "r²SCAN": 1.38}, "in_HSE06": {"net_spin_moment_mu_B": 0, "atoms": [{"atom": "H218", "bonds_angstrom": {"Hf170": 1.872}, "iao_charge": -0.27}], "new_bonds_angstrom": {"Hf170–H218": 1.87}, "largest_move_of_a_host_atom_angstrom": {"within 5 Å": 0.53, "beyond": 0.14}, "included_correction_for_periodic_images_eV": 0.03, "near_atoms_angstrom": {"H104": [-0.74, 1.86, -0.2], "O153": [-0.08, 0.38, -2.48], "As9": [2.45, 0.1, 0.56], "O105": [-1.24, -2.29, -0.67], "Ga2": [-1.78, 2.01, 0.96], "Ga4": [-1.99, -1.9, 1.11], "Hf200": [-1.25, -1.21, -2.42], "Ga19": [1.24, 0.18, 2.75], "As16": [-0.3, -1.8, 2.89], "O138": [0.87, -2.02, -2.71], "As3": [-3.38, 0.08, 0.86], "As14": [-0.29, 2.12, 2.94], "O132": [1.18, 2.93, -1.86], "O167": [-2.95, -0.16, -2.3], "Hf113": [1.58, -0.32, -3.54], "Hf184": [-0.47, 2.49, -3.01], "H218": [-0.05, 4.54, 0.22], "Hf170": [0.93, 4.98, -1.31]}}, "change of HSE06's formation energy in a cell of twice the area, eV": 0.03, "higher_forms_without_the_electronic_search": {"r²SCAN": [{"eV_higher": 0.58, "net_spin_moment_mu_B": 0, "new_bonds_angstrom": {"As7–H218": 1.51, "Ga8–Hf127": 3.11}, "broken_bonds_angstrom": {"As7–Ga8": 4.27}}, {"eV_higher": 0.67, "net_spin_moment_mu_B": 0, "new_bonds_angstrom": {"H104–H218": 0.76}, "broken_bonds_angstrom": {"Ga2–H104": 3.04}}, {"eV_higher": 0.8, "net_spin_moment_mu_B": 0, "new_bonds_angstrom": {"As9–H218": 1.54}, "broken_bonds_angstrom": {"As7–Ga8": 3.98, "Ga8–As9": 3.08, "Ga8–As20": 2.99}}, {"eV_higher": 1.5, "net_spin_moment_mu_B": 0, "new_bonds_angstrom": {"O132–H218": 0.98}, "broken_bonds_angstrom": {"Ga8–O107": 2.43}}]}}], "agreement_of_the_functionals": {"formation_energies_of_one_sign": "2 of 3"}, "run_times": ["r²SCAN relaxation in our DFT code, 18 runs (217 to 218 atoms): 143 to 1,610 s each on 16 vCPUs (AMD EPYC, AMD EPYC 9755, Intel Xeon, Intel Xeon 6975P-C, Intel Xeon Platinum 8375C).", "search of the defect's forms with the learned potential PET-MAD, 2 runs (218 atoms): 301 to 687 s each on 16 vCPUs (AMD EPYC).", "r²SCAN single point with a search for lower states in our DFT code, 4 runs (217 to 218 atoms): 237 to 422 s each on 32 vCPUs (AMD EPYC, AMD EPYC 9755, Intel Xeon).", "r²SCAN rough single points on the proposed forms in our DFT code, 7 runs (218 atoms): 198 to 714 s each on 16 vCPUs (AMD EPYC, Intel Xeon).", "r²SCAN relaxation in our DFT code, 9 runs (218 atoms): 220 to 1,332 s each on 32 vCPUs (AMD EPYC, AMD EPYC 9755, Intel Xeon).", "relaxations with a learned potential, and not DFT, 6 runs (218 atoms): 6 to 16 s each on one shared H100.", "HSE06 relaxation in our DFT code, 5 runs (217 to 218 atoms): 416 to 1,126 s each on 32 vCPUs (AMD EPYC, Intel Xeon).", "HSE06 single point with a search for lower states in our DFT code, 6 runs (217 to 218 atoms): 69 to 79 s each on one H100.", "HISS single point with a search for lower states in our DFT code, 3 runs (218 atoms): 100 to 117 s each on one H100.", "HISS single point with a search for lower states in our DFT code (217 atoms): 97 s on one H200.", "TASK single point with a search for lower states in our DFT code, 3 runs (218 atoms): 22 to 24 s each on one H100.", "TASK single point with a search for lower states in our DFT code (217 atoms): 24 s on one H200.", "r²SCAN relaxation in our DFT code (217 atoms): 27 s on one H100.", "HSE06 relaxation in our DFT code (434 atoms): 2,775 s on 60 vCPUs (AMD EPYC).", "HSE06 relaxation in our DFT code, 3 runs (435 atoms): 94 to 213 s each on one H100."]}